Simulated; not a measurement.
{"formula": "Sc5Ga3", "space_group": "P6_3/mcm", "property": "cell", "units": {"volume": "Å³ per atom", "a": "Å", "c": "Å"}, "notes": ["A calculated cell leaves out zero-point and thermal expansion, unless its method names them.", "The starting structure is a calculated one from the Materials Project, with 16 atoms in the primitive cell.", "Each ground state has the lowest of a few collinear magnetic orders, which needn't be the real crystal's.", "A method without structure_from relaxed the crystal itself. Its time sums all of its runs on this crystal, with any search of magnetic orders. A method with structure_from starts from that ground state, whose runs its time leaves out, and so does one with relaxed_again_from, which then relaxes the crystal by its own method. Runs on elements and free atoms, which many crystals share, are mostly left out too. Machines differ, so like runs' times can differ severalfold. K-points are counted before symmetry."], "calculated": {"learned potentials": [{"method": "MACE-MPA-0 (a learned potential that was trained on PBE), at its own relaxed structure and not DFT's", "program": "UPET 0.3.1; MACE 0.3.16; ASE 3.30", "calculation": "a look by learned potentials", "values": {"volume": 21.32}, "vCPU_hours": 0.52, "longest_run": "The learned potentials MACE-MPA-0, PET-MAD, PET-OMat and PET-OMATPES, relaxation in each (12 atoms): 75 s on 4 vCPUs (AMD EPYC)", "time_is_shared_with": ["PET-MAD", "PET-OMATPES", "PET-OMat"]}, {"method": "PET-MAD (a learned potential that was trained on r²SCAN), at its own relaxed structure and not DFT's", "program": "UPET 0.3.1; MACE 0.3.16; ASE 3.30", "calculation": "a look by learned potentials", "values": {"volume": 21.19}, "vCPU_hours": 0.52, "longest_run": "The learned potentials MACE-MPA-0, PET-MAD, PET-OMat and PET-OMATPES, relaxation in each (12 atoms): 75 s on 4 vCPUs (AMD EPYC)", "time_is_shared_with": ["PET-OMATPES", "PET-OMat", "MACE-MPA-0"]}, {"method": "PET-OMat (a learned potential that was trained on PBE), at its own relaxed structure and not DFT's", "program": "UPET 0.3.1; MACE 0.3.16; ASE 3.30", "calculation": "a look by learned potentials", "values": {"volume": 21.13}, "vCPU_hours": 0.52, "longest_run": "The learned potentials MACE-MPA-0, PET-MAD, PET-OMat and PET-OMATPES, relaxation in each (12 atoms): 75 s on 4 vCPUs (AMD EPYC)", "time_is_shared_with": ["PET-MAD", "PET-OMATPES", "MACE-MPA-0"]}, {"method": "PET-OMATPES (a learned potential that was trained on r²SCAN), at its own relaxed structure and not DFT's", "program": "UPET 0.3.1; MACE 0.3.16; ASE 3.30", "calculation": "a look by learned potentials", "values": {"volume": 21.06}, "vCPU_hours": 0.52, "longest_run": "The learned potentials MACE-MPA-0, PET-MAD, PET-OMat and PET-OMATPES, relaxation in each (12 atoms): 75 s on 4 vCPUs (AMD EPYC)", "time_is_shared_with": ["PET-MAD", "PET-OMat", "MACE-MPA-0"]}], "the local density approximation": [{"method": "LDA", "program": "our DFT code", "values": {"volume": 19.59, "a": 7.916, "c": 5.776}, "magnetic_order": "none", "vCPU_hours": 0.85, "longest_run": "Our DFT code, LDA single point (16 atoms, 150 k-points, spin-polarised, light settings): 53 s on 4 vCPUs (Intel Xeon)"}], "GGAs": [{"method": "AM05", "program": "VASP 6.6.1", "values": {"volume": 20.4, "a": 8.026, "c": 5.851}, "magnetic_order": "none"}, {"method": "BLYP", "program": "our DFT code", "values": {"volume": 22.07, "a": 8.169, "c": 6.112}, "magnetic_order": "none", "vCPU_hours": 1.5, "longest_run": "Our DFT code, BLYP single point (32 atoms, 108 k-points, spin-polarised, light settings): 51 s on 16 vCPUs (Intel Xeon)"}, {"method": "PBE", "program": "VASP 6.6.1", "values": {"volume": 21.17, "a": 8.109, "c": 5.948}, "magnetic_order": "none"}, {"method": "PBE", "program": "our DFT code", "values": {"volume": 21.17, "a": 8.109, "c": 5.949}, "magnetic_order": "none", "vCPU_hours": 1.8, "longest_run": "Our DFT code, PBE single point (32 atoms, 108 k-points, spin-polarised, light settings): 2.4 min on 16 vCPUs (AMD EPYC)"}, {"method": "PBEsol", "program": "our DFT code", "values": {"volume": 20.36, "a": 8.013, "c": 5.858}, "magnetic_order": "none", "vCPU_hours": 1.3, "longest_run": "Our DFT code, PBEsol single point (32 atoms, 108 k-points, spin-polarised, light settings): 76 s on 16 vCPUs (Intel Xeon)"}, {"method": "PBEsol", "program": "VASP 6.6.1", "values": {"volume": 20.36, "a": 8.013, "c": 5.858}, "magnetic_order": "none"}, {"method": "revPBE", "program": "our DFT code", "values": {"volume": 21.68, "a": 8.169, "c": 6.001}, "magnetic_order": "none", "vCPU_hours": 1.8, "longest_run": "Our DFT code, revPBE single point (32 atoms, 108 k-points, spin-polarised, light settings): 97 s on 16 vCPUs (Intel Xeon)"}, {"method": "RPBE", "program": "our DFT code", "values": {"volume": 21.86, "a": 8.191, "c": 6.019}, "magnetic_order": "none", "vCPU_hours": 1.3, "longest_run": "Our DFT code, RPBE single point (16 atoms, 150 k-points, spin-polarised, light settings): 43 s on 4 vCPUs (Intel Xeon)"}], "GGAs with dispersion forces": [{"method": "BEEF-vdW", "program": "VASP 6.6.1", "values": {"volume": 21.21, "a": 8.124, "c": 5.936}, "magnetic_order": "none"}, {"method": "optB86b-vdW", "program": "VASP 6.6.1", "values": {"volume": 20.61, "a": 8.043, "c": 5.885}, "magnetic_order": "none"}, {"method": "optB88-vdW", "program": "VASP 6.6.1", "values": {"volume": 20.8, "a": 8.058, "c": 5.92}, "magnetic_order": "none"}, {"method": "PBE+D3", "program": "our DFT code", "values": {"volume": 20.28, "a": 8.014, "c": 5.836}, "magnetic_order": "none", "vCPU_hours": 1.8, "longest_run": "Our DFT code, PBE+D3 single point (32 atoms, 108 k-points, spin-polarised, light settings): 2.0 min on 16 vCPUs (Intel Xeon)"}, {"method": "rev-vdW-DF2", "program": "VASP 6.6.1", "values": {"volume": 20.67, "a": 8.049, "c": 5.895}, "magnetic_order": "none"}, {"method": "revPBE+D3", "program": "our DFT code", "values": {"volume": 20.0, "a": 7.991, "c": 5.786}, "magnetic_order": "none", "vCPU_hours": 1.5, "longest_run": "Our DFT code, revPBE+D3 single point (16 atoms, 150 k-points, spin-polarised, light settings): 61 s on 4 vCPUs (AMD EPYC)"}, {"method": "rVV10", "program": "VASP 6.6.1", "values": {"volume": 21.14, "a": 8.114, "c": 5.931}, "magnetic_order": "none"}, {"method": "vdW-DF-cx", "program": "VASP 6.6.1", "values": {"volume": 20.44, "a": 8.025, "c": 5.864}, "magnetic_order": "none"}, {"method": "vdW-DF2", "program": "VASP 6.6.1", "values": {"volume": 22.0, "a": 8.197, "c": 6.049}, "magnetic_order": "none"}, {"method": "vdW-DF3-opt2", "program": "VASP 6.6.1", "values": {"volume": 20.57, "a": 8.037, "c": 5.883}, "magnetic_order": "none"}], "meta-GGAs": [{"method": "LAK", "program": "VASP 6.6.1", "values": {"volume": 21.54, "a": 8.167, "c": 5.967}, "magnetic_order": "none"}, {"method": "MS2", "program": "VASP 6.6.1", "values": {"volume": 20.77, "a": 8.066, "c": 5.897}, "magnetic_order": "none"}, {"method": "revTPSS", "program": "VASP 6.6.1", "values": {"volume": 20.58, "a": 8.047, "c": 5.871}, "magnetic_order": "none"}, {"method": "r²SCAN", "program": "our DFT code", "values": {"volume": 21.0, "a": 8.079, "c": 5.944}, "magnetic_order": "none", "vCPU_hours": 2.5, "longest_run": "Our DFT code, r²SCAN single point (32 atoms, 108 k-points, spin-polarised, light settings): 81 s on 16 vCPUs (AMD EPYC)"}, {"method": "r²SCAN", "program": "VASP 6.6.1", "values": {"volume": 20.98, "a": 8.075, "c": 5.944}, "magnetic_order": "none"}, {"method": "r²SCAN", "program": "ABINIT 10.8.3", "values": {"volume": 21.02, "a": 8.08, "c": 5.948}, "magnetic_order": "none"}, {"method": "r²SCAN+D3", "program": "our DFT code", "values": {"volume": 20.59, "a": 8.036, "c": 5.891}, "magnetic_order": "none", "vCPU_hours": 2.5, "longest_run": "Our DFT code, r²SCAN+D3 single point (32 atoms, 108 k-points, spin-polarised, light settings): 1.8 min on 16 vCPUs (Intel Xeon)"}, {"method": "r²SCAN+D4", "program": "our DFT code", "values": {"volume": 20.77, "a": 8.054, "c": 5.914}, "magnetic_order": "none", "vCPU_hours": 2.8, "longest_run": "Our DFT code, r²SCAN+D4 single point (32 atoms, 108 k-points, spin-polarised, light settings): 1.9 min on 16 vCPUs (Intel Xeon)"}, {"method": "r²SCAN+rVV10", "program": "our DFT code", "values": {"volume": 20.79, "a": 8.058, "c": 5.916}, "magnetic_order": "none", "vCPU_hours": 3.2, "longest_run": "Our DFT code, r²SCAN+rVV10 single point (32 atoms, 108 k-points, spin-polarised, light settings): 2.5 min on 16 vCPUs (Intel Xeon)"}, {"method": "SCAN", "program": "VASP 6.6.1", "values": {"volume": 20.77, "a": 8.054, "c": 5.916}, "magnetic_order": "ferromagnetic, undecided"}], "hybrid functionals": [{"method": "B3LYP", "program": "our DFT code", "values": {"volume": 21.8, "a": 8.116, "c": 6.114}, "magnetic_order": "none", "vCPU_hours": 5.5, "longest_run": "Our DFT code, B3LYP relaxation (16 atoms, 45 k-points, 13 steps): 5.5 min on 16 vCPUs (AMD EPYC)"}, {"method": "HSE06", "program": "our DFT code", "values": {"volume": 21.2, "a": 8.092, "c": 5.981}, "magnetic_order": "none", "vCPU_hours": 4.4, "longest_run": "Our DFT code, HSE06 relaxation (16 atoms, 45 k-points, 7 steps): 7.0 min on 16 vCPUs (AMD EPYC)"}, {"method": "HSE06", "program": "VASP 6.6.1", "values": {"volume": 21.12, "a": 8.066, "c": 5.996}, "magnetic_order": "none"}, {"method": "HSE06+D3", "program": "our DFT code", "values": {"volume": 19.96, "a": 7.955, "c": 5.826}, "magnetic_order": "none", "vCPU_hours": 4.4, "longest_run": "Our DFT code, HSE06+D3 relaxation (16 atoms, 45 k-points, 6 steps): 4.6 min on 16 vCPUs (AMD EPYC)"}, {"method": "HSEsol", "program": "our DFT code", "values": {"volume": 20.58, "a": 8.019, "c": 5.914}, "magnetic_order": "none", "vCPU_hours": 4.0, "longest_run": "Our DFT code, HSEsol relaxation (16 atoms, 45 k-points, 4 steps): 5.4 min on 16 vCPUs (Intel Xeon)"}, {"method": "PBE0", "program": "our DFT code", "values": {"volume": 21.13, "a": 8.084, "c": 5.973}, "magnetic_order": "none", "vCPU_hours": 3.8, "longest_run": "Our DFT code, PBE0 relaxation (16 atoms, 45 k-points, 5 steps): 5.0 min on 16 vCPUs (AMD EPYC)"}, {"method": "r²SCAN0", "program": "our DFT code", "values": {"volume": 21.15, "a": 8.073, "c": 5.995}, "magnetic_order": "none", "vCPU_hours": 4.5, "longest_run": "Our DFT code, r²SCAN0 relaxation (16 atoms, 45 k-points, 6 steps): 7.3 min on 16 vCPUs (AMD EPYC)"}, {"method": "r²SCANh", "program": "our DFT code", "values": {"volume": 21.06, "a": 8.068, "c": 5.978}, "magnetic_order": "none", "vCPU_hours": 3.7, "longest_run": "Our DFT code, r²SCANh relaxation (16 atoms, 45 k-points, 4 steps): 4.3 min on 16 vCPUs (AMD EPYC)"}]}, "without_a_value": [{"methods": ["r²SCAN-L in VASP"], "why": "Our set-up doesn't run it."}, {"methods": ["OFR2 in VASP"], "why": "Our set-up doesn't run it."}]}